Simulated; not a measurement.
{"formula": "NaLiZn3O4", "space_group": "Cm", "property": "effective masses", "method": {"name": "r²SCAN without spin–orbit coupling or phonons, as the bare bands' conductivity masses, averaged over each edge's carriers at 300 K", "program": "The DFT code and BoltzTraP2 26.3.1", "known_error": "In our tests against HSE06 with spin–orbit coupling, r²SCAN's mean masses were 8% off for the electrons of 12 semiconductors and 13% off for the holes of nine, which were mostly too light."}, "notes": ["A carrier's mass is the harmonic mean over directions.", "The distance to the next band is the least at one k-point, among the states within 0.1 eV of the edge.", "The remaining notes are on the crystal's structure and ground state.", "The gap of an oxide of Zn, Cd, In or tetravalent Sn in r²SCAN is often half the real one."], "values": {"electron_mass_mₑ": 0.31, "electron_masses_by_direction_mₑ": {"along b": 0.3, "across that direction": 0.31}, "electron_density_of_states_mass_mₑ": 0.3, "effective_density_of_conduction_states_at_300_K_per_cm3": 4.1e+18, "conduction_bottom_at": "Γ", "distance_to_the_next_conduction_band_eV": 3.99, "hole_mass_mₑ": 2.7, "hole_masses_by_direction_mₑ": {"along b": 2.1, "at 3° from c": 2.6, "at 3° from the normal to the bc plane": 3.9}, "hole_density_of_states_mass_mₑ": 4.5, "effective_density_of_valence_states_at_300_K_per_cm3": 2.4e+20, "valence_top_at": "Γ", "distance_to_the_next_valence_band_eV": 0.0}, "structure": {"cell": {"a": 10.707, "b": 3.242, "c": 7.788, "beta": 130.87}, "sites": [["Na", "2a", 0, 0, 0], ["Li", "2a", 0.4339, 0, 0.6472], ["Zn", "2a", 0.1682, 0, 0.8072], ["Zn", "2a", 0.7015, 0, 0.4865], ["Zn", "2a", 0.8796, 0, 0.2458], ["O", "2a", 0.2722, 0, 0.6814], ["O", "2a", 0.4758, 0, 0.2124], ["O", "2a", 0.6535, 0, 0.9393], ["O", "2a", 0.9025, 0, 0.5111]], "relaxed_in": "r²SCAN", "starting_structure": "a calculated one, made by putting other elements into a structure from the Materials Project or the Crystallography Open Database and relaxing it with the learned potential PET-OMat"}, "ground_state": {"method": "r²SCAN", "program": "dft", "energy_above_hull_meV_per_atom": 10, "magnetic_order": "none"}, "run_times": {"this_property": ["r²SCAN single point with band energies, 2 runs (9 atoms, 108 k-points): 7 s (bands at 1 k-point) and 21 s (bands at 148 k-points) on 4 vCPUs.", "r²SCAN single point with band energies, 4 runs (9 atoms, 108 k-points): from 6 s (bands at 277 k-points) to 15 s (bands at 320 k-points) on 16 vCPUs, summing to 40 s.", "BoltzTraP2, band interpolation and Boltzmann transport (9 atoms, 4 bands, 661 irreducible k-points): 10 s on 4 vCPUs (Intel Xeon).", "Together these used 13 vCPU-minutes."]}}